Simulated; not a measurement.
{"formula": "Li2(SH)(SeH)", "space_group": "Pmc2_1", "property": "band gap", "method": {"name": "HSE06, without phonons or spin–orbit coupling, but for the values that name the coupling", "program": "dft", "known_error": "In our tests on crystals other than halides to which it gave 4 to 6 eV, HSE06 missed 14 measured band gaps by 0.4 eV on average, nearly always too narrow, and 28 edges of absorption by as much, either way."}, "structure": {"cell": {"a": 6.23, "b": 4.125, "c": 7.956}, "sites": [["Li", "4c", 0.2576, 0.0028, 0], ["H", "2a", 0, 0.5002, 0.3041], ["H", "2b", 0.5, 0.3564, 0.7472], ["Se", "2a", 0, 0.4967, 0.4882], ["S", "2b", 0.5, 0.0304, 0.749]], "relaxed_in": "r²SCAN", "starting_structure": "a calculated one, made by putting other elements into a structure from the Materials Project or the Crystallography Open Database and relaxing it with the learned potential PET-OMat"}, "values": {"band_gap_eV": 4.14, "gap_type": "direct", "valence_top_at": "Γ", "conduction_bottom_at": "Γ", "least_direct_gap_eV": 4.14, "band_gap_with_spin_orbit_eV": 4.12}, "ground_state": {"method": "r²SCAN", "program": "dft", "energy_above_hull_meV_per_atom": 2, "band_gap_eV": 3.49, "magnetic_order": "none"}, "notes_on_the_results": {"notes": ["The gap with spin–orbit coupling is HSE06's, less the 0.02 eV that the coupling takes from the gap in r²SCAN on this structure."]}, "run_times": {"this_property": ["HSE06 single point with band energies (12 atoms, 45 k-points, bands at 3 k-points): 15 s on 16 vCPUs (Intel Xeon).", "r²SCAN+SOC single point with band energies (12 atoms, 54 k-points, with a search for the band edges over many further k-points): 35 s on 16 vCPUs (Intel Xeon).", "Together these used 13 vCPU-minutes.", "Of these, the runs added for a study of the band edges with spin–orbit coupling (methods run: r²SCAN+SOC) used 9.3 vCPU-minutes.", "A calculation may also rest on runs that weren't added for it."]}}